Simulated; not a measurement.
{"property": "core-level binding energies and their shifts (XPS)", "surface": "hydroxylated monoclinic HfO₂(-111), with 2.3 terminal OH and 2.3 bridging OH per nm²", "species": "SiMeCl3 (trichloro(methyl)silane), after a reaction on the surface. It is split into CH3Cl2Si (bonded to the surface's Hf and O) and Cl (bonded to the surface's Hf). Within the adsorbate 1 Si–Cl bond opened. Within the slab 1 O–H bond opened and 1 O–H bond formed.", "structure_from": "r²SCAN+rVV10 in our DFT code relaxed it, after a search with a learned potential. That search was for the whole adsorbate and met this product on the way, so other products may lie lower, and the barrier to it wasn't calculated. In that functional it lies at -2.51 eV from the clean slab and the free adsorbate.", "series": ["Core levels of the products of the adsorption of the methylchlorosilanes on hydroxylated monoclinic HfO₂(-111), with 2.3 terminal OH and 2.3 bridging OH per nm², changing the number of Cl", "Core levels of the products of the adsorption of SiMeCl3 on hydroxylated crystalline oxides, changing the oxide", "Core levels of the products of the adsorption of SiMeCl3 on the metals, nitrides and oxides that meet in selective deposition, changing the surface", "Core levels of the products of the adsorption of SiMeCl3 on monoclinic HfO₂(-111), changing how the surface is ended"], "slab": "The slab was cut from the bulk crystal, with 3 trilayers, of which the lowest is held. Water was split on it, at places that were sought with the learned potential PET-MAD and ranked in r²SCAN+rVV10. Its back has the same ending, which is held too. Here its cell has 15 H, 78 O, 36 Hf, Si, C and 3 Cl in all, on 1.31 nm², which makes 0.76 of the added species per nm². A terminal OH can lean over to bridge two Hf at almost no change of energy, so an adsorbate can move it. On the like face of ZrO₂ every OH is bridging.", "definition": "A binding energy is the energy that takes one electron out of that atom's core shell, with the other electrons relaxed and the nuclei held, as in the main line of an X-ray photoelectron spectrum (XPS). It counts from the clean face's vacuum level, with the substrate's own lines held where they are on the clean face, as spectra are aligned in practice. A measured spectrum counts from the sample's Fermi level, and so lies several eV lower, so it's the distances between the lines here, the substrate's included, that compare with one. A shift is this line less the other, so that a positive one is a higher binding energy. Its initial-state part is the change in the depth of the shell's Kohn–Sham level without a hole, and its final-state part is the rest, which is negative where the hole is better screened. Satellites, multiplets and vibrations are left out.", "method": "Plane-wave PAW DFT in VASP 6.6.1, in r²SCAN, HSE06 and PBEsol, all on that one structure, with a cutoff of 450 eV, real-space projectors, Gaussian smearing of 0.05 eV, the Γ point, and the Coulomb kernel cut off across the vacuum. The PAW files are H, O, Hf_sv_GW, Si_GW, C and Cl_GW. Each energy is the difference of two self-consistent total energies, with and without the hole (ΔSCF). The hole is spherical and has no spin, and the rest of the core is frozen. The runs have no spin. The electron leaves the slab. Our own classical correction turns the thin slab, with a hole in every cell, into a thick solid with one hole. It treats the hole as a charge in a layered dielectric (after Komsa and Pasquarello, Phys. Rev. Lett. 110, 095505, 2013), whose permittivity is the slab's own answer to a field in r²SCAN. With a hole the bands' fillings are held, with few or no empty bands, so VASP's warnings of too few bands and of their order are expected. The energy is minimised until a step gains under 3 meV, or for at most 16 steps (twice, if those still gain over 30), in PBEsol from the ground state's orbitals, and then in each other functional from the last one's. That aims at the state which grows out of the ground state, though where the hole pulls an empty level down, electrons can drift into it. Charges are Bader's, from critic2, and count the hole's own. They're only a rough guide to a shift, since a hole makes its atom's basin swell, and the border between two atoms of one element moves easily. So a species' gain of Bader electrons overstates what the hole draws from the slab, most of all where its atom is bonded to the surface. A bond here is a distance within about 0.4 Å of the sum of two covalent radii. For H that is 0.3 Å, so a line's fragment may be named without an H that bridges to the surface.", "scale": "The calculation gives only differences, so each functional is made to match one measured line of each element, which no shift depends on: Si 2p3/2 at 107.1 eV in SiH4 gas (our estimate from the 107.3 eV that Ozaki et al., 2016 give for Si 2p, which we take for the doublet's centre); Cl 2p3/2 at 207.39 eV in HCl gas (as given by Beach, 1985); C 1s at 290.84 eV in CH4 gas (as given by Wang and Chong, 2025); Hf 4f7/2 at 14.2 eV from the Fermi level in hafnium (as given by the X-Ray Data Booklet), with HSE06 made to match r²SCAN on HfCl4 gas instead; O 1s at 539.9 eV in H2O gas (as given by Ozaki et al., 2016). ", "known_errors": "Our lab check was on OH, water and small molecules on oxides, half of them on TiO₂. r²SCAN missed 14 measured shifts between two lines of one element in one sample by 0.30 eV on average, or 11% of their mean size (HSE06 by 0.31 eV and PBEsol by 0.29 eV), and by 1.1 at most, and had the right sign in 14 of the 14 of 0.2 eV or more. It missed 4 distances between lines of unlike elements by 0.34 eV on average, or 0.16% (HSE06 by 0.26 eV and PBEsol by 0.53 eV), and by 0.5 at most. That met our own marks. It had no case like this one, with such a species on this sort of substrate, so these values' errors may be larger. A transition metal's own line in a compound is less sure: r²SCAN missed 6 measured shifts of Ti, Cr, Fe and Co between gases by 0.45 eV on average, or 18% (HSE06 by 0.30 eV). The scale of Hf is set in a metallic crystal, and carries over to other materials less well. On such scales r²SCAN's binding energies of gases were off from measurements by -0.1 to +0.1 eV for Sn, -1.2 to -0.3 eV for Ti, -1.1 to -0.3 eV for Cr, +0.3 to +0.4 eV for Fe and +0.2 to +0.9 eV for Co (at most 0.3%), and no other element was tested. A distance between such a line and another element's has that error too, and shifts between like compounds should be surer. On the molecules by which we chose the PAW files, r²SCAN's shifts differed on average from those of all-electron PySCF, whose whole core relaxes, by 0.18 eV for Si (7%; 6 molecules; 0.11 eV in the final-state part alone), 0.09 eV for Cl (3%; 7 molecules; 0.03 eV in the final-state part alone), 0.05 eV for C (1%; 10 molecules; 0.03 eV in the final-state part alone), 0.04 eV for Hf (2%; 3 molecules; 0.25 eV in the final-state part alone) and 0.03 eV for O (2%; 8 molecules; 0.05 eV in the final-state part alone). In tests on a few insulators and semiconductors, a line moved by 0.03 eV on average and 0.16 at most with the holes twice as far apart, at the same coverage (21 holes, in PBEsol); by 0.03 eV on average and 0.10 at most with a thicker slab (9 holes, in PBEsol); by 0.01 eV on average and 0.08 at most with a finer k-mesh (15 holes, in PBEsol); by 0.03 eV on average and 0.13 at most with a cutoff of 600 eV and exact projectors (9 holes, in r²SCAN). Between our thin slabs of one compound, the distance of the substrate's own lines from each other varies by up to about 0.4 eV (0.7 in SrTiO₃). No shift of a surface species from a free molecule was checked against measurements, and such a one also has the error of the face's vacuum level. The lines are for this coverage, and include the field of the species in the other cells. In three PBEsol tests outside metals, a quarter of the coverage moved a line by 0.14 to 0.37 eV, or 14 to 27% of the species' change to the vacuum level. A line also depends on its structure: bonds 0.02 Å shorter moved one molecule's Hf 4f by 0.22 eV.", "substrate": {"about": "Its own lines are of a hole on one atom near the clean slab's middle, which is only 5 Å under its outermost atoms, moved by their initial-state shifts to the mean of that element's atoms there.", "binding_energy_eV": {"Hf 4f7/2": {"r²SCAN": 21.33, "HSE06": 21.31, "PBEsol": 20.97}, "O 1s": {"r²SCAN": 535.2, "HSE06": 535.2, "PBEsol": 535.35}}, "standard_deviation_of_those_atoms'_levels_in_r²SCAN_eV": {"Hf": 0.05, "O": 0.21}, "electronic_permittivity_in_the_slab's_middle_in_r²SCAN": 4.5, "change_of_the_vacuum_level_from_the_clean_face's_in_r²SCAN_eV": 0.05}, "lines": [{"line": "Si 2p3/2", "atom": "Si1", "which_is": "Si in CH3Cl2Si, bonded to C and 2 Cl, and to O of the surface", "atoms_like_it_with_itself": 1, "bond_lengths_ang": {"C": [1.83], "Cl": [2.08, 2.11], "surface O": [1.58]}, "height_over_the_clean_face's_outermost_heavy_atom_ang": 1.4, "binding_energy_eV": {"r²SCAN": 107.52, "HSE06": 107.6, "PBEsol": 107.37}, "shifts": [{"from": "free SiMeCl3's Si bonded to C and 3 Cl", "eV": {"r²SCAN": -1.63, "HSE06": -1.62, "PBEsol": -1.64}, "initial-state_part_in_r²SCAN_eV": -0.63, "final-state_part_in_r²SCAN_eV": -1.0}], "in_r²SCAN": {"bader_charge_without_and_with_the_hole_e": [2.93, 2.46], "species'_gain_of_bader_electrons_with_the_hole": 0.31, "correction_for_the_hole's_images_already_included_eV": 2.77}}, {"line": "Cl 2p3/2", "atom": "Cl2", "which_is": "Cl, bonded to Hf of the surface", "atoms_like_it_with_itself": 1, "bond_lengths_ang": {"surface Hf": [2.49]}, "hydrogen_bonds": ["accepted from O, 2.29 Å from the H"], "height_over_the_clean_face's_outermost_heavy_atom_ang": 0.9, "binding_energy_eV": {"r²SCAN": 202.88, "HSE06": 202.87, "PBEsol": 202.95}, "shifts": [{"from": "free SiMeCl3's Cl bonded to Si", "eV": {"r²SCAN": -3.4, "HSE06": -3.4, "PBEsol": -3.31}, "initial-state_part_in_r²SCAN_eV": -1.91, "final-state_part_in_r²SCAN_eV": -1.49}], "in_r²SCAN": {"bader_charge_without_and_with_the_hole_e": [-0.7, 0.05], "species'_gain_of_bader_electrons_with_the_hole": 0.22, "correction_for_the_hole's_images_already_included_eV": 2.62}}, {"line": "C 1s", "atom": "C3", "which_is": "C in CH3Cl2Si, bonded to 3 H and Si", "atoms_like_it_with_itself": 1, "bond_lengths_ang": {"H": [1.09, 1.09, 1.09], "Si": [1.83]}, "height_over_the_clean_face's_outermost_heavy_atom_ang": 2.8, "binding_energy_eV": {"r²SCAN": 289.52, "HSE06": 289.57, "PBEsol": 289.57}, "shifts": [{"from": "free SiMeCl3's C bonded to 3 H and Si", "eV": {"r²SCAN": -1.37, "HSE06": -1.36, "PBEsol": -1.36}, "initial-state_part_in_r²SCAN_eV": -0.41, "final-state_part_in_r²SCAN_eV": -0.96}], "in_r²SCAN": {"bader_charge_without_and_with_the_hole_e": [-0.72, -1.44], "species'_gain_of_bader_electrons_with_the_hole": 0.15, "correction_for_the_hole's_images_already_included_eV": 2.97}}, {"line": "Cl 2p3/2", "atom": "Cl4", "which_is": "Cl in CH3Cl2Si, bonded to Si, and to Hf of the surface", "atoms_like_it_with_itself": 1, "bond_lengths_ang": {"Si": [2.11], "surface Hf": [2.86]}, "height_over_the_clean_face's_outermost_heavy_atom_ang": 0.9, "binding_energy_eV": {"r²SCAN": 205.14, "HSE06": 205.14, "PBEsol": 205.08}, "shifts": [{"from": "free SiMeCl3's Cl bonded to Si", "eV": {"r²SCAN": -1.14, "HSE06": -1.14, "PBEsol": -1.18}, "initial-state_part_in_r²SCAN_eV": 0.19, "final-state_part_in_r²SCAN_eV": -1.33}], "in_r²SCAN": {"bader_charge_without_and_with_the_hole_e": [-0.76, -0.02], "species'_gain_of_bader_electrons_with_the_hole": 0.16, "correction_for_the_hole's_images_already_included_eV": 2.71}}, {"line": "Cl 2p3/2", "atom": "Cl5", "which_is": "Cl in CH3Cl2Si, bonded to Si", "atoms_like_it_with_itself": 1, "bond_lengths_ang": {"Si": [2.08]}, "hydrogen_bonds": ["accepted from O, 2.38 Å from the H"], "height_over_the_clean_face's_outermost_heavy_atom_ang": 2.1, "binding_energy_eV": {"r²SCAN": 205.18, "HSE06": 205.19, "PBEsol": 205.15}, "shifts": [{"from": "free SiMeCl3's Cl bonded to Si", "eV": {"r²SCAN": -1.1, "HSE06": -1.09, "PBEsol": -1.11}, "initial-state_part_in_r²SCAN_eV": -0.02, "final-state_part_in_r²SCAN_eV": -1.08}], "in_r²SCAN": {"bader_charge_without_and_with_the_hole_e": [-0.76, 0.02], "species'_gain_of_bader_electrons_with_the_hole": 0.14, "correction_for_the_hole's_images_already_included_eV": 2.85}}, {"line": "Hf 4f7/2", "atom": "Hf6", "which_is": "surface Hf bonded to 6 O, and to Cl of the species", "atoms_like_it_with_itself": 2, "bond_lengths_ang": {"O": [1.99, 2.12, 2.16, 2.16, 2.19, 2.43], "species Cl": [2.49]}, "height_over_the_clean_face's_outermost_heavy_atom_ang": -1.5, "binding_energy_eV": {"r²SCAN": 21.41, "HSE06": 21.4, "PBEsol": 21.05}, "shifts": [{"from": "the substrate's own line", "eV": {"r²SCAN": 0.09, "HSE06": 0.09, "PBEsol": 0.08}, "initial-state_part_in_r²SCAN_eV": 0.0, "final-state_part_in_r²SCAN_eV": 0.09}], "in_r²SCAN": {"bader_charge_without_and_with_the_hole_e": [2.62, 2.75], "range_of_the_like_atoms'_initial-state_shifts_from_this_one_eV": [0.0, 0.09], "correction_for_the_hole's_images_already_included_eV": 2.4}}, {"line": "O 1s", "atom": "O7", "which_is": "surface O bonded to Hf, and to Si of the species", "atoms_like_it_with_itself": 1, "bond_lengths_ang": {"Hf": [2.05], "species Si": [1.58]}, "height_over_the_clean_face's_outermost_heavy_atom_ang": 0.1, "binding_energy_eV": {"r²SCAN": 535.97, "HSE06": 535.93, "PBEsol": 536.03}, "shifts": [{"from": "the substrate's own line", "eV": {"r²SCAN": 0.77, "HSE06": 0.74, "PBEsol": 0.69}, "initial-state_part_in_r²SCAN_eV": 0.03, "final-state_part_in_r²SCAN_eV": 0.74}], "in_r²SCAN": {"bader_charge_without_and_with_the_hole_e": [-1.5, -0.86], "correction_for_the_hole's_images_already_included_eV": 2.62}}, {"line": "O 1s", "atom": "O8", "which_is": "surface O bonded to H and 3 Hf", "atoms_like_it_with_itself": 1, "bond_lengths_ang": {"H": [0.98], "Hf": [2.2, 2.33, 2.43]}, "hydrogen_bonds": ["donated to Cl, 2.29 Å from the H"], "height_over_the_clean_face's_outermost_heavy_atom_ang": -1.1, "binding_energy_eV": {"r²SCAN": 536.89, "HSE06": 536.89, "PBEsol": 536.87}, "shifts": [{"from": "the substrate's own line", "eV": {"r²SCAN": 1.68, "HSE06": 1.7, "PBEsol": 1.52}, "initial-state_part_in_r²SCAN_eV": 0.84, "final-state_part_in_r²SCAN_eV": 0.84}], "in_r²SCAN": {"bader_charge_without_and_with_the_hole_e": [-1.37, -0.88], "correction_for_the_hole's_images_already_included_eV": 2.42}}], "agreement_of_the_functionals": {"shifts_whose_sign_they_agree_on": 7, "shifts_whose_sign_they_disagree_on": 0, "other_shifts_within_0.1_eV_of_zero_in_one_or_more": 1, "their_mean_span": "0.06 eV, or 4% of the shifts' mean size"}, "clean_face's_top_atoms'_binding_energies_in_r²SCAN_eV": ["O bonded to H and Hf, 0.0 Å deep: 535.96", "Hf bonded to 7 O, 1.9 Å deep: 21.28", "Hf bonded to 7 O, 2.2 Å deep: 21.59", "O bonded to H and 2 Hf, 0.6 Å deep: 536.22", "O bonded to 3 Hf, 1.3 Å deep: 534.75", "O bonded to 3 Hf, 1.2 Å deep: 535.15", "Hf bonded to 6 O, 1.9 Å deep: 21.52", "O bonded to 4 Hf, 2.8 Å deep: 535.51", "O bonded to 3 Hf, 2.0 Å deep: 534.75", "O bonded to 3 Hf, 1.7 Å deep: 535.11", "O bonded to 3 Hf, 3.2 Å deep: 535.19"], "structure": {"about": "In Å, with z along the outward normal. The atoms with lines are numbered, and the rest of the species and the slab's nearest atoms follow.", "cell_ang": [[11.87, 0.0, 0.0], [-4.945, 11.033, 0.0], [0.0, 0.0, 25.0]], "atoms": ["Si1 0.00 0.00 0.00", "Cl2 3.52 1.38 -0.53", "C3 0.83 0.80 1.42", "Cl4 -1.63 1.24 -0.49", "Cl5 -0.91 -1.74 0.69", "Hf6 4.10 1.45 -2.94", "O7 0.82 -0.33 -1.31", "O8 3.12 -0.74 -2.56", "H 0.13 0.90 2.25", "H 1.20 1.79 1.13", "H 1.69 0.21 1.74", "H 3.12 -0.60 -1.60", "O 5.33 2.95 -3.40", "Hf 0.99 -0.20 -3.35", "O 4.98 0.32 -4.50", "O 2.31 1.31 -4.14", "O 5.88 0.56 -2.11", "O 2.99 3.32 -2.69", "Hf 3.60 -2.73 -3.38", "H -0.16 -2.86 -1.27", "O 1.53 -2.14 -4.05", "H 6.34 1.22 -1.56", "O -0.95 -0.76 -3.37", "Hf -2.09 1.06 -3.31", "O 5.57 -2.10 -3.15", "O -0.06 1.63 -3.29", "H -4.03 2.96 -0.84", "O -2.48 3.11 -2.80", "O -0.52 -3.19 -2.11", "O 8.57 -0.54 -2.63", "Hf 6.76 -0.49 -3.67", "Hf 4.23 4.79 -3.39", "Hf 1.20 3.21 -3.67", "O 3.61 -2.85 -5.33", "O 2.33 -4.21 -2.58"]}, "run_times": ["the ground state of a slab in VASP, in PBEsol and then r²SCAN and then HSE06, with its answer to a field (134 atoms): 3,354 s on 16 vCPUs (Intel Xeon).", "a core hole of a slab in VASP, in PBEsol and then r²SCAN and then HSE06, 8 runs (134 atoms): 1,783 to 3,560 s each on 16 vCPUs (AMD EPYC, Intel Xeon)."]}